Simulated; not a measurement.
{"formula": "Cs2Pt3Se4", "space_group": "Fmmm", "property": "large polarons", "method": {"name": "r²SCAN+rVV10, by Fröhlich's model and Feynman's solution of it, from the band masses, the Born charges and the vibrations at Γ, with the response to a field in r²SCAN", "program": "dft", "known_error": "In our tests on six simple semiconductors and halides, the electrons' coupling lay within 20% of the value that follows from measurements in five (listed by Devreese, arXiv:cond-mat/0004497) and was half of it in CuCl (whose measured phonon we took from memory), and holes, edges of d or f bands and compounds of Pb, Bi or Po weren't tested."}, "notes": ["Spin–orbit coupling is left out. Where an edge is made of the levels of Pt or Se, other than s levels, it can change that carrier's mass severalfold, and the other values change with the mass.", "Masses are in electron masses, at the polar phonons' energy from each band edge, and α is the Fröhlich coupling. The model leaves out short-range forces, which can trap a carrier whatever its α.", "Here k is in the reciprocal vectors of the cell that is given.", "The remaining notes are on the crystal's structure and ground state.", "The gap in r²SCAN+rVV10 is typically 20 to 30% too narrow, by our tests."], "caution": "Some of these results are doubtful; see the notes after them.", "values": {"electron_frohlich_coupling": null, "electron_polaron_binding_meV": null, "electron_polaron_mass_m_e": null, "hole_frohlich_coupling": null, "hole_polaron_binding_meV": null, "hole_polaron_mass_m_e": null, "mean_longitudinal_polar_phonon_meV": null}, "structure": {"cell": {"a": 6.613, "b": 11.379, "c": 13.627}, "sites": [["Cs", "8i", 0, 0, 0.3525], ["Pt", "4a", 0, 0, 0], ["Pt", "8e", 0.25, 0.25, 0], ["Se", "16m", 0, 0.1674, 0.1157]], "relaxed_in": "r²SCAN+rVV10", "starting_structure": "a calculated one from the Materials Project"}, "ground_state": {"method": "r²SCAN+rVV10", "program": "dft", "energy_above_hull_meV_per_atom": 0, "magnetic_order": "none"}, "notes_on_the_results": {"notes": ["A polar vibration is so soft that the coupling depends on small errors in the forces. The lowest polar one lies at 52 cm⁻¹, and its kinetic energy is 74% Cs and 16% Pt. Adding (2.5 meV)² to the square of each vibration's energy changes the coupling by more than our limit of 8%.", "ε∞ is 6.56 and ε₀ is 9.03, and 1/ε∞ − 1/ε₀, as a mean over directions, is 0.0431. The longitudinal polar modes that screen most lie between 7 and 26 meV. One mean stands for them only roughly. Of all this, only ε∞ counts as a value.", "Electrons, at a point near k = (0.42, 0.04, 1): the conductivity mass is 0.88, and α uses ⟨√m⟩² = 1.1. Summed over the polar modes, α is 1.70, and with a mean phonon of 10 meV the length √(ħ/2mω) is 18.7 Å. The polaron is bound by 17.5 meV, and its mass is 1.3. With the band's anisotropy, the coupling is taken to add to the polaron's mass as α = 2.08 would in a round band. By direction and band, the masses run from about 0.41 to 3.2 or more, so one mass stands for them only roughly. None of these numbers for the electrons counts as a value, since they rest on that soft vibration, and since in r²SCAN+rVV10 another valley at a point near k = (0, 0.75, 1), or a flat stretch of the band, lies within 0.05 eV of their edge, and the model leaves that out.", "Holes, at the zone-boundary point k = (0, 1, 1): the conductivity mass is 0.78, and α uses ⟨√m⟩² = 0.82. Summed over the polar modes, α is 1.47, and with a mean phonon of 10 meV the length √(ħ/2mω) is 21.6 Å. The polaron is bound by 14.9 meV, and its mass is 1.0. None of these numbers for the holes counts as a value, since they rest on that soft vibration.", "With so narrow a calculated gap, ε∞ and a light band's mass can be far off, and the polarons' values with them."]}, "run_times": {"this_property": ["r²SCAN+rVV10 finite-difference Γ-point phonons with their ground state (9 atoms, 63 k-points): 43 s on 16 vCPUs (AMD EPYC).", "r²SCAN DFPT permittivity and Born charges with their ground state (9 atoms, 63 k-points, 243-point k-mesh for the density and further k-points of its own for the field's response): 55 s on 16 vCPUs (AMD EPYC).", "r²SCAN+rVV10 single point with band energies (9 atoms, 32 k-points, bands at 197 k-points): 16 s on 16 vCPUs (AMD EPYC).", "r²SCAN+rVV10 single point with band energies, 4 runs (9 atoms, 32 k-points): from 7 s (bands at 1 k-point) to 18 s (bands at 56 k-points) on 4 vCPUs (AMD EPYC), summing to 48 s.", "Together these used 34 vCPU-minutes."]}}